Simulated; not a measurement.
{"formula": "BiScS2", "space_group": "C2/c", "property": "Bader charges", "method": {"name": "r²SCAN+rVV10, with Bader's analysis of the density", "program": "our DFT code", "known_error": "In our tests on over 100 crystals, our DFT code's and VASP's mean charges of an element differed by 0.01 e in the median, and by about 0.3 e at most, in perchlorates, where our DFT code's match a calculation with all the electrons."}, "notes": ["A Bader charge is not an oxidation state: in a salt it's usually smaller, and in an alloy it also counts how the atoms share the space.", "Our own script averages the atoms' charges, and gives any maximum of the density on a bond between two like atoms of a non-metal or metalloid to those atoms.", "Electrons between the atoms, as in an electride, count as an atom's unless the density has a maximum there.", "The values leave out spin–orbit coupling."], "structure": {"cell": {"a": 16.908, "b": 3.656, "c": 6.368, "beta": 97.27}, "sites": [["Bi", "4e", 0, 0.1845, 0.25], ["Sc", "4c", 0.25, 0.25, 0], ["S", "8f", 0.1648, 0.247, 0.304]], "relaxed_in": "r²SCAN+rVV10", "starting_structure": "a calculated one from the Alexandria database"}, "values": {"mean_charges_e": {"Bi": 0.52, "Sc": 1.86, "S": -1.19}, "mean_basin_volumes_Å3": {"Bi": 33.0, "Sc": 9.8, "S": 27.4}}, "ground_state": {"method": "r²SCAN+rVV10", "program": "our DFT code", "energy_above_hull_meV_per_atom": 42, "magnetic_order": "none"}, "run_times": {"this_property": ["Our DFT code, r²SCAN+rVV10 single point with Bader charges (8 atoms, 540 k-points): 12 s on 16 vCPUs (AMD EPYC)."]}}